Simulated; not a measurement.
{"formula": "Mg3SeS2", "space_group": "Cc", "property": "band gap", "method": {"name": "HSE06, without phonons or spin–orbit coupling, but for the values that name the coupling", "program": "dft"}, "values": {"band_gap_eV": 4.08, "gap_type": "direct", "valence_top_at": "Γ", "conduction_bottom_at": "Γ", "least_direct_gap_eV": 4.08, "band_gap_with_spin_orbit_eV": 4.03}, "structure": {"cell": {"a": 7.048, "b": 12.214, "c": 7.043, "beta": 109.4}, "sites": [["Mg", "4a", 0, 0.0828, 0], ["Mg", "4a", 0.0153, 0.2435, 0.5009], ["Mg", "4a", 0.0179, 0.4105, 0.013], ["Se", "4a", 0.3858, 0.0851, 0.1286], ["S", "4a", 0.3856, 0.2524, 0.6301], ["S", "4a", 0.3863, 0.4172, 0.1297]], "relaxed_in": "r²SCAN", "starting_structure": "a calculated one from the Alexandria database"}, "ground_state": {"method": "r²SCAN", "program": "dft", "energy_above_hull_meV_per_atom": 27, "band_gap_eV": 3.74, "magnetic_order": "none"}, "notes_on_the_results": {"notes": ["The gap with spin–orbit coupling is HSE06's, less the 0.05 eV that the coupling takes from the gap in r²SCAN on this structure."], "on_the_method": {"known_error": "In our tests on crystals other than halides to which it gave 4 to 6 eV, HSE06 missed 14 measured band gaps by 0.4 eV on average, nearly always too narrow, and 28 edges of absorption by as much, either way."}}, "run_times": {"this_property": ["HSE06 single point with band energies (12 atoms, 3×3×3 k-mesh, bands at 6 k-points): 40 s on 16 vCPUs (Intel Xeon).", "r²SCAN+SOC single point with band energies (12 atoms, 36 k-points, with a search for the band edges over many further k-points): 40 s on 16 vCPUs (AMD EPYC).", "Together these used 21 vCPU-minutes.", "Of these, the runs added for a study of the band edges with spin–orbit coupling (methods run: r²SCAN+SOC) used 11 vCPU-minutes.", "A calculation may also rest on runs that weren't added for it."]}}